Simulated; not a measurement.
{"formula": "CaNb2F12", "space_group": "C2", "property": "lattice thermal conductivity", "of": {"temperature_K": 600}, "method": {"name": "the phonons' Boltzmann equation with three-phonon, four-phonon and isotope scattering, and wave-like tunnelling between branches, on forces from r²SCAN+rVV10", "program": "The DFT code, phono3py 4.13 and FourPhonon 1.3, with our own scripts for the force constants", "known_error": "In our tests near 300 K, some in PBEsol, crystals that were too anharmonic for this method or had imaginary modes came out at 0.3 to 4 times the measured value."}, "notes": ["The crystal is taken as perfectly ordered, and any mixing of its elements on one kind of site, as in a solid solution, would usually lower the conductivity, and greatly if their masses differ widely.", "An element's sites are numbered in the order in which the structure lists them.", "Wavevectors q are in the reciprocal axes of the conventional cell.", "The remaining notes are on the crystal's structure and ground state.", "The gap of a halide in r²SCAN+rVV10 is typically 25 to 35% too narrow, by our tests."], "caution": "Some of these results are doubtful; see the notes after them.", "structure": {"cell": {"a": 5.071, "b": 8.723, "c": 9.766, "beta": 100.72}, "sites": [["Ca", "2a", 0, 0, 0], ["Nb", "4c", 0.0998, 0.6659, 0.2802], ["F", "4c", 0.0938, 0.8156, 0.8551], ["F", "4c", 0.1008, 0.5186, 0.8548], ["F", "4c", 0.153, 0.1639, 0.8545], ["F", "4c", 0.1852, 0.6653, 0.6256], ["F", "4c", 0.2081, 0.0067, 0.6257], ["F", "4c", 0.2106, 0.3259, 0.6254]], "relaxed_in": "r²SCAN+rVV10", "starting_structure": "a guess, made by putting other elements into another crystal's structure, and relaxing or resizing it with learned potentials"}, "values": {"conductivity_W_per_m_K": null}, "ground_state": {"method": "r²SCAN+rVV10", "program": "dft", "energy_above_hull_meV_per_atom": 6, "magnetic_order": "none"}, "notes_on_the_results": {"notes": ["The conductivity isn't settled, since at 600 K the calculated widths of its phonons are on average 25.9% of their frequencies, counting none as over 100%, and we trust this perturbation theory only up to 8%. Without four-phonon scattering, whose calculated rates are unsure once they are so high, the mean width would be 9.5%. The fitted force constants give no imaginary phonon.", "Much of the heat would pass by tunnelling between modes, which this method overestimates in a crystal of weakly bound layers, chains or molecules. The solution itself came to 0.84 W/(m K), as a mean over directions. That and the figures below may be far off, and count as no values. In our tests, crystals that were too anharmonic mostly came out at 0.4 to 0.9 times their measured conductivities, but CuI at 4 times. The force constants were fitted to the forces in 142 randomly displaced supercells, with Born charges found by perturbation theory with r²SCAN.", "By direction, the solution came to 0.84 W/(m K) along a, 0.82 along b and 0.85 along c. The lowest isn't settled, since much of it is tunnelling between modes, which this method overestimates across weakly bound layers or chains.", "The heat capacity is 2.76 MJ/(m³ K). In displacements as large as classical thermal motion's, the cubic forces are 27% of the harmonic ones. The strongest bonds set that figure, which says little of a loosely held atom. Over all the modes, most of which carry little heat, the phonons' widths are on average 25.9% of their frequencies, and would be 9.5% without four-phonon scattering. Four-phonon collisions make 39% of the scattering of those that carry the heat.", "Half of the heat is carried by phonons below 38 cm⁻¹, and nine tenths below 600, in a spectrum that reaches 756 and whose widest gap runs from 357 to 468. Half is carried by free paths of over 1.0 nm, in modes that hold 1.3% of the heat capacity. Half is carried by phonons that are faster than 1.8 km/s, and half by those that live longer than 0.67 ps. These medians follow whichever modes still carry the heat, so more scattering can raise them.", "By frequency, in steps of 100 cm⁻¹ from zero, the shares of the heat are 65, 6, 5, 1, 1, 11 and 8%, with 2% above 700. By branch, counted from the lowest at each wavevector, the first 6 carry 27, 17, 16, 1, 1 and 1%, and the other 39 together 37%.", "These are the 8 modes with the largest shares of the heat on this mesh of 550 wavevectors, each with its number of equivalent wavevectors, its frequency, speed and lifetime, and their joint share: branch 1 at q = (1/11, 0, 0), ×2, 3 cm⁻¹, 4.9 km/s, 4.2 ps, 6.8%; branch 1 at q = (0, 0, 1/5), ×2, 5 cm⁻¹, 3.1 km/s, 3.1 ps, 2.5%; branch 3 at q = (0, 0, 1/5), ×2, 24 cm⁻¹, 3.2 km/s, 2.5 ps, 2.1%; branch 3 at q = (1/11, 0, 0), ×2, 18 cm⁻¹, 3.0 km/s, 3.0 ps, 1.8%; branch 3 at q = (0, 1/5, 0), ×2, 22 cm⁻¹, 2.7 km/s, 2.4 ps, 1.7%; branch 3 at q = (1/11, 1/5, 0), ×4, 26 cm⁻¹, 2.6 km/s, 1.6 ps, 1.6%; branch 2 at q = (0, 1/5, 1/5), ×4, 22 cm⁻¹, 2.0 km/s, 2.4 ps, 1.4%; branch 2 at q = (1/11, 1/5, 0), ×4, 20 cm⁻¹, 2.1 km/s, 2.2 ps, 1.4%. The modes nearest Γ also stand for the longer waves that the mesh misses, so their shares, and those of the lowest frequencies, depend on the mesh. The four-phonon rates are sampled at random, so the lifetime and share of a mode that is scattered mostly that way can be far off.", "It would be 25% higher without four-phonon scattering, the same with one isotope of each element, and the same by relaxation times. Tunnelling between modes gives 81% of it, or 0.68 W/(m K), which is left out of the shares of the heat above. Our own correction for the longest sound waves, which phono3py's mesh samples poorly, gives 2% of the conductivity. In grains of 100 nm, whose walls scatter every phonon, it is 0.83 W/(m K), or 99% as much. That includes 0.68 W/(m K) of tunnelling, which was calculated again with the walls' scattering added to the modes' widths. Of the heat in those grains, tunnelling aside, half is carried below 40 cm⁻¹ and nine tenths below 600, and the lowest three branches carry 59%. Tunnelling isn't calculated again for the mean values without four-phonon scattering and with one isotope of each element, but is held at 0.68 W/(m K).", "By the fitted force constants, the lowest optical mode at Γ is 55 cm⁻¹, moving the atoms mostly along b, with 62% of its kinetic energy on F (13% on F5 and 12% on F4) and 38% on Nb; and the lowest mode of the waves that double the cell, at q = (0, 0, 1/2), is 19 cm⁻¹, moving the atoms mostly along b, with 50% of its kinetic energy on F (10% on F3) and 41% on Nb. Under 40 cm⁻¹ the fit can be off by tens of cm⁻¹, and can hide a weak instability. A mode can be low because its atoms are heavy, so these shares needn't show which atom is held most loosely.", "At 600 K its phonons are strongly damped. Heat then also shifts their frequencies, which is left out, and can change the value by a third or more.", "In its harmonic spectrum, by frozen waves, a mode at Γ or on the zone's boundary is too soft, beside the calculation's noise, to be sure of its frequency or that it's real.", "The remaining notes are on the crystal's structure and ground state.", "The crystal's relaxation began in space group P1 with 15 atoms in the primitive cell, and ended within 0.03 Å of the higher symmetry of space group C2."]}, "run_times": {"this_property": ["Drawing of randomly displaced supercells: 3 s on 4 vCPUs (AMD EPYC).", "r²SCAN+rVV10 single point, 124 runs: from 6 s (75 atoms, 3 k-points) to 14 s (75 atoms, 6 k-points) on 16 vCPUs (AMD EPYC), summing to 19 min.", "r²SCAN+rVV10 single point, 22 runs (45 atoms, 6 k-points): 13 to 17 s each on 4 vCPUs (AMD EPYC), summing to 5.5 min.", "r²SCAN DFPT permittivity and Born charges with their ground state (15 atoms, 60 k-points, further k-points of its own for the field's response): 15 s on 16 vCPUs (AMD EPYC).", "phono3py and FourPhonon, phonon Boltzmann transport with three-phonon scattering and randomly sampled four-phonon processes, after a fit of force constants to given forces (15 atoms, 550 three-phonon q-points): 9.7 min on 16 vCPUs (AMD EPYC).", "Together these used 8.2 vCPU-hours."]}}